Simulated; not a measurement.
{"formula": "NaPr2(SO4)2F3", "space_group": "C2/c", "property": "elastic stiffness", "method": {"name": "r²SCAN, from the stresses under strains of about 1% with the atoms relaxed, at 0 K", "program": "our DFT code", "known_error": "In our tests of r²SCAN on semiconductors and insulators without moments, the bulk modulus was typically 6% from the measured one (167 crystals), and the shear modulus 4%, mostly too high (57)."}, "notes": ["The constants are the independent ones, in Voigt's notation, with x along a and y in the plane of a and b.", "The first three moduli are a polycrystal's, as Hill's means of Reuss's and Voigt's bounds, and they give the sound speeds and the Debye temperature. The hydrostatic bulk modulus is a single crystal's, in the limit of zero pressure. The minimum conductivity is Cahill's estimate of what vibrations alone would carry in the same solid fully disordered, at high temperature, and isn't the crystal's.", "An elastically stable crystal can still have unstable vibrations.", "With 4f held in the core, any softening from those electrons' order or their response to a strain is left out. In our tests on 19 such crystals of trivalent lanthanides, eight of them elements, the bulk modulus was typically 4% from the measured one.", "The remaining notes are on the crystal's structure and ground state.", "Pr is calculated as trivalent, with its 4f electrons held in the core, so their moment and levels are left out. Its PAW file is pslibrary's, regenerated with an added f projector that was set by agreement with VASP.", "Pr's filled 4f level can really lie above the anions' bands, and narrow the gap greatly.", "The gap in r²SCAN is usually too narrow, unless a real 4f level lies inside it."], "values": {"bulk_modulus_GPa": 92.7, "shear_modulus_GPa": 45.7, "young_modulus_GPa": 118, "poisson_ratio": 0.29, "elastically_stable": true, "elastic_constants_GPa": {"C11": 142, "C12": 47.9, "C13": 67.6, "C22": 173, "C23": 70.0, "C33": 152, "C44": 48.6, "C55": 54.2, "C66": 36.2, "C15": -5.3, "C25": 0.9, "C35": 4.3, "C46": -2.4}, "density_g_per_cm3": 4.57, "hydrostatic_bulk_modulus_GPa": 92.2, "bulk_modulus_bounds_GPa": [92.2, 93.2], "shear_modulus_bounds_GPa": [44.8, 46.6], "universal_anisotropy_index": 0.21, "bulk_over_shear_modulus": 2.03, "young_moduli_along_x_y_z_GPa": [109, 139, 105], "linear_compressibilities_along_x_y_z_per_TPa": [4.5, 3.29, 3.05], "longitudinal_sound_speed_km_per_s": 5.8, "transverse_sound_speed_km_per_s": 3.16, "mean_sound_speed_km_per_s": 3.53, "debye_temperature_K": 452, "minimum_lattice_thermal_conductivity_W_per_m_K": 1.2}, "structure": {"cell": {"a": 15.656, "b": 6.93, "c": 8.241, "beta": 115.71}, "sites": [["Na", "4e", 0, 0.1223, 0.25], ["Pr", "8f", 0.1197, 0.4086, 0.962], ["S", "8f", 0.1786, 0.0853, 0.6619], ["O", "8f", 0.1197, 0.0901, 0.1139], ["O", "8f", 0.1308, 0.2357, 0.5263], ["O", "8f", 0.1943, 0.1504, 0.8451], ["O", "8f", 0.2249, 0.4527, 0.3208], ["F", "4e", 0, 0.7886, 0.25], ["F", "8f", 0.0446, 0.4436, 0.1602]], "relaxed_in": "r²SCAN", "starting_structure": "a calculated one from the Materials Project"}, "ground_state": {"method": "r²SCAN", "program": "our DFT code", "energy_above_hull_meV_per_atom": 0, "magnetic_order_without_4f_moments": "none"}, "run_times": {"this_property": ["Our DFT code, r²SCAN relaxation in a fixed cell for the elastic constants, 9 runs (32 atoms, 48 k-points): from 19 s (4 steps) to 43 s (7 steps) on 16 vCPUs (AMD EPYC), summing to 4.4 min."]}}